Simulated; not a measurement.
{"material": "amorphous SiO₂/largely crystalline HfO₂ with an oxide layer of 50% Dy and 50% In, at 3.6×10¹⁴ cations/cm²", "family": "thinner and thicker dipole layers between amorphous silica and largely crystalline hafnia", "design": {"dopant": "Dy", "codopant": "In", "share": 50, "cations": 4}, "added_cations_1e14_per_cm2": {"Dy": 1.81, "In": 1.81}, "method": "Learned potentials made this structure. NEP89 quenched the two films, and PET-MAD relaxed them, and then, with every mass set to 25 u, melted the middle of the stack at 5000 K, held it at 3200 K for 4.5 ps, cooled it to 1400 K in 9 ps and then to 100 K, and relaxed it. r²SCAN in our DFT code at 500 eV (PAW, Γ point, dipole correction) then relaxed it for up to 12 steps, towards 0.12 eV/Å. Atoms tagged 0 stayed where the potentials put them, and those tagged 2 moved as one body. The undoped stacks' and crystalline oxides' values were calculated beforehand in our DFT code, with the same PAW files. A threshold shift is the vacuum step of a blank, which is the same stack with a layer of HfO₂, less this stack's. The learned potential is poor for open 4f shells, so it melted Y in place of Dy, and only the DFT relaxation tells the two apart. There Dy is trivalent, with its 4f electrons held in the core, so their levels are left out of the gap. The blank's layer has as many cations as this one. What HSE06 adds to the blank is taken from a blank with eight. No cell was tested for whether bonds still join the silica to the hafnia.", "check_against_measurements": "At this dose the method failed its check. With La, Al and Y, mean shifts from the blank were 0.165 V off, where predicting no shift gives 0.166, though the three came out in the measured order. From the stack with no layer, which wasn't the check's zero, they were 0.05 V off. The measured values were interpolated or scaled from other doses, and the other elements and quantities are unchecked at this one. Measured with Dy alone, in other stacks: about −0.25 V from a 1 nm cap, of which an unknown share reached the interface (Van Elshocht et al., Journal of Vacuum Science and Technology B 27, 209, 2009). No measured shift was compared for In.", "limits": "There is no silicon channel, gate metal or fixed charge, and the layer was put at the interface by hand. The potentials have no explicit long-range electrostatics. PET-MAD's energies favour large dipoles more than r²SCAN's do, so it probably exaggerates differences between layers. The slab's free faces can set its gap. The melt's height is fixed by an assumed volume for each oxide, which the added thickness mostly repeats.", "note": "This is one small glass. Its step scatters from glass to glass by 0.6 to 1.2 V, depending on the layer, so only the mean of many is a prediction. A state's shares are as our DFT code divides it among the atoms, and another division would give other shares.", "caution": "Some of these results are doubtful; see the notes after them.", "zero_of_the_shifts": "The blank only adds HfO₂ to HfO₂, which should shift nothing, yet its vacuum step lies 0.21 ± 0.05 V from that of the stack with no layer, for an unknown cause. So the zero of these shifts is unsure by about that much, and those from the blank were mostly more negative than the measured ones. This layer's mean shift is negative from the blank and positive from the stack with no layer, so the calculation doesn't show which way it moves a threshold.", "threshold_shift_of_all_cells_V": {"mean": -0.118, "standard_error": 0.064, "cells": 128, "mean_from_the_stack_with_no_layer": 0.095}, "r2SCAN": {"vacuum_step_hafnia_less_silica_eV": -0.759, "slab_gap_eV": 3.642, "highest_filled_state_shares": {"O": 0.94, "Si": 0.0, "Hf": 0.04, "Dy": 0.02, "In": 0.0}, "lowest_empty_state_shares": {"O": 0.56, "Si": 0.02, "Hf": 0.2, "Dy": 0.02, "In": 0.18}, "threshold_shift_V": -0.554, "largest_force_left_eV_per_angstrom": 0.107, "dopants": {"Dy": {"effective_coordination_number": 4.17, "oxygen_bond_angstrom": 2.196, "share_of_its_oxygens_on_Si": 0.25, "share_of_its_oxygens_on_Hf": 0.62}, "In": {"effective_coordination_number": 4.91, "oxygen_bond_angstrom": 2.134, "share_of_its_oxygens_on_Si": 0.22, "share_of_its_oxygens_on_Hf": 0.78}}, "Si_O_Si_bridges": 43, "oxygens_on_one_Si": 10, "O_O_bonds": 0}, "structure_from_the_learned_potentials": {"cell_angstrom": [10.5, 10.5, 28.0], "elements": "O Si O Si O O O Si Si Si Si O O O O O O O Si O O O O O O O O Si Si O O O Si Si Si Si O O O O O Si O Si Si O O Si O O O Si Si Si O O Si O O O O O O O O O O Si Si O O Si O O O O Hf O Hf O Hf O O O O O O O Hf O O O O Hf O Hf Hf Hf Hf Hf O O O O O O O O Hf Hf O O O O O O O O Hf Hf O O Hf O Hf O O Hf O Hf O Hf O O Hf O Hf O Hf Hf O Hf O O Dy In O O O O In Dy O O", "tags": "1110001101110111100011001101110100101100111100011110000000010000010000011221121111111212211212212211222212111121112221121222222221121121221211221111111111", "positions_angstrom": [[8.374, 4.207, 11.684], [4.702, 2.146, 12.671], [7.032, 2.376, 10.25], [8.991, 2.382, 6.504], [5.299, 9.043, 7.404], [9.316, 6.219, 5.418], [3.586, 3.197, 13.201], [6.224, 8.508, 11.974], [4.609, 7.704, 7.986], [1.078, 2.475, 9.679], [6.666, 10.119, 17.559], [2.896, 9.728, 11.314], [9.418, 9.768, 7.766], [10.01, 10.073, 12.098], [6.859, 5.622, 9.742], [0.792, 8.966, 14.725], [4.198, 5.21, 9.896], [3.86, 3.095, 8.292], [1.38, 1.75, 6.863], [6.755, 5.609, 5.411], [0.807, 1.45, 10.936], [4.806, 7.614, 9.549], [10.026, 8.776, 5.417], [5.055, 3.831, 6.152], [8.753, 1.795, 12.214], [8.932, 0.672, 9.892], [8.08, 2.36, 7.858], [5.441, 6.263, 10.224], [9.838, 4.371, 10.926], [10.219, 7.619, 12.513], [10.437, 7.407, 7.616], [8.062, 0.298, 17.904], [5.292, 5.45, 6.084], [2.692, 6.386, 6.435], [4.117, 10.461, 10.608], [8.342, 5.941, 9.044], [5.707, 6.951, 11.701], [9.598, 5.688, 10.0], [0.071, 2.704, 6.777], [8.96, 0.892, 5.8], [2.023, 3.799, 9.818], [9.779, 0.948, 11.263], [10.081, 3.203, 9.76], [9.456, 8.624, 11.54], [9.948, 10.167, 6.268], [8.339, 5.241, 7.603], [8.464, 3.611, 5.585], [7.688, 1.411, 9.12], [7.85, 8.515, 11.653], [5.512, 9.66, 11.07], [2.597, 6.73, 13.331], [4.161, 2.634, 6.77], [5.199, 0.071, 7.918], [8.218, 5.172, 5.984], [0.951, 0.298, 6.265], [2.693, 2.35, 6.098], [10.4, 7.28, 5.985], [2.547, 5.174, 7.528], [3.906, 0.121, 8.897], [10.198, 8.6, 10.083], [8.208, 7.57, 8.885], [5.4, 6.366, 7.451], [3.919, 6.022, 5.401], [6.625, 0.3, 8.626], [1.715, 1.569, 8.427], [4.357, 1.492, 11.221], [4.995, 1.237, 6.792], [9.597, 8.398, 8.616], [3.162, 4.442, 8.856], [3.12, 7.67, 7.329], [1.366, 6.71, 5.584], [7.556, 2.81, 11.716], [0.419, 2.538, 18.984], [1.815, 9.614, 22.595], [1.816, 6.116, 22.599], [1.302, 2.789, 14.481], [1.277, 4.313, 18.391], [1.813, 2.613, 22.595], [6.679, 4.217, 15.266], [5.327, 6.302, 18.936], [9.911, 0.817, 18.387], [0.107, 9.536, 18.942], [5.672, 9.832, 18.839], [8.272, 3.165, 15.153], [4.79, 0.951, 13.783], [4.22, 4.366, 20.585], [1.948, 7.767, 17.076], [9.469, 4.372, 20.584], [2.965, 7.865, 22.17], [0.088, 4.171, 16.91], [9.617, 8.06, 16.564], [9.473, 7.864, 20.586], [3.362, 9.069, 14.896], [2.962, 0.864, 22.168], [6.74, 0.867, 20.782], [6.568, 6.844, 17.105], [0.379, 9.614, 21.066], [5.63, 6.116, 21.07], [9.789, 7.669, 18.414], [3.538, 7.596, 18.47], [9.466, 0.87, 20.583], [1.495, 4.366, 20.781], [9.506, 9.618, 22.534], [9.504, 2.618, 22.535], [0.338, 6.054, 18.957], [9.508, 6.116, 22.541], [5.277, 2.539, 18.938], [6.207, 4.756, 17.14], [5.122, 9.925, 14.952], [4.613, 4.373, 18.425], [6.744, 4.367, 20.779], [10.456, 5.511, 14.451], [2.909, 5.621, 18.482], [0.503, 4.372, 11.974], [4.216, 0.865, 20.585], [7.067, 6.115, 22.598], [4.257, 9.617, 22.543], [3.036, 3.174, 17.648], [3.137, 2.835, 15.45], [8.211, 0.866, 22.167], [2.767, 4.841, 15.381], [4.257, 6.113, 22.538], [8.216, 7.865, 22.169], [1.5, 7.865, 20.779], [2.962, 4.363, 22.169], [7.063, 2.618, 22.596], [6.747, 7.864, 20.781], [5.626, 2.617, 21.069], [7.066, 9.614, 22.596], [4.138, 0.884, 18.192], [7.921, 7.119, 18.435], [5.628, 9.615, 21.07], [5.074, 3.15, 15.422], [0.389, 0.622, 16.737], [0.377, 2.616, 21.066], [7.329, 6.184, 15.285], [8.214, 4.366, 22.169], [1.491, 0.865, 20.778], [10.185, 3.726, 15.104], [0.379, 6.117, 21.069], [3.078, 9.669, 18.269], [1.74, 9.721, 16.319], [4.222, 7.871, 20.588], [4.253, 2.615, 22.537], [9.456, 7.374, 14.632], [2.936, 6.897, 15.392], [3.12, 0.9, 16.306], [4.558, 7.311, 16.746], [5.615, 0.606, 16.731], [6.226, 2.907, 12.676], [2.007, 4.737, 13.258], [1.776, 8.696, 12.824], [6.053, 8.854, 13.557], [6.66, 8.915, 16.444]]}, "structure_after_r2SCAN": {"cell_angstrom": [10.5, 10.5, 28.0], "elements": "O Si O Si O O O Si Si Si Si O O O O O O O Si O O O O O O O O Si Si O O O Si Si Si Si O O O O O Si O Si Si O O Si O O O Si Si Si O O Si O O O O O O O O O O Si Si O O Si O O O O Hf O Hf O Hf O O O O O O O Hf O O O O Hf O Hf Hf Hf Hf Hf O O O O O O O O Hf Hf O O O O O O O O Hf Hf O O Hf O Hf O O Hf O Hf O Hf O O Hf O Hf O Hf Hf O Hf O O Dy In O O O O In Dy O O", "tags": "1110001101110111100011001101110100101100111100011110000000010000010000011221121111111212211212212211222212111121112221121222222221121121221211221111111111", "positions_angstrom": [[8.361, 4.178, 11.653], [4.749, 2.023, 12.634], [7.043, 2.346, 10.262], [8.991, 2.382, 6.504], [5.299, 9.043, 7.404], [9.316, 6.219, 5.418], [3.664, 3.095, 13.136], [6.287, 8.465, 11.922], [4.609, 7.704, 7.986], [1.072, 2.472, 9.672], [6.786, 9.791, 17.391], [2.96, 9.644, 11.31], [9.418, 9.768, 7.766], [10.01, 10.027, 12.091], [6.858, 5.607, 9.72], [0.876, 8.723, 14.595], [4.204, 5.187, 9.895], [3.86, 3.095, 8.292], [1.38, 1.75, 6.863], [6.755, 5.609, 5.411], [0.814, 1.434, 10.916], [4.781, 7.586, 9.547], [10.026, 8.776, 5.417], [5.055, 3.831, 6.152], [8.804, 1.771, 12.205], [8.94, 0.653, 9.884], [8.08, 2.36, 7.858], [5.442, 6.239, 10.21], [9.825, 4.333, 10.885], [10.292, 7.509, 12.412], [10.437, 7.407, 7.616], [8.189, -0.038, 17.721], [5.292, 5.45, 6.084], [2.692, 6.386, 6.435], [4.16, 10.393, 10.59], [8.342, 5.941, 9.044], [5.733, 6.916, 11.679], [9.599, 5.671, 9.992], [0.071, 2.704, 6.777], [8.96, 0.892, 5.8], [2.017, 3.796, 9.807], [9.806, 0.894, 11.252], [10.069, 3.184, 9.706], [9.516, 8.575, 11.521], [9.948, 10.167, 6.268], [8.339, 5.241, 7.603], [8.464, 3.611, 5.585], [7.699, 1.397, 9.117], [7.909, 8.436, 11.611], [5.58, 9.606, 11.0], [2.674, 6.432, 13.247], [4.161, 2.634, 6.77], [5.199, 0.071, 7.918], [8.218, 5.172, 5.984], [0.951, 0.298, 6.265], [2.693, 2.35, 6.098], [10.4, 7.28, 5.985], [2.547, 5.174, 7.528], [3.906, 0.121, 8.897], [10.244, 8.594, 10.055], [8.208, 7.57, 8.885], [5.4, 6.366, 7.451], [3.919, 6.022, 5.401], [6.625, 0.3, 8.626], [1.715, 1.569, 8.427], [4.438, 1.424, 11.167], [4.995, 1.237, 6.792], [9.597, 8.398, 8.616], [3.162, 4.442, 8.856], [3.12, 7.67, 7.329], [1.366, 6.71, 5.584], [7.592, 2.759, 11.719], [0.563, 2.178, 18.81], [1.961, 9.255, 22.4], [1.962, 5.757, 22.405], [1.352, 2.533, 14.316], [1.393, 3.952, 18.201], [1.959, 2.255, 22.401], [6.716, 3.943, 15.052], [5.459, 5.953, 18.744], [10.027, 0.49, 18.216], [0.255, 9.207, 18.732], [5.814, 9.477, 18.672], [8.287, 2.875, 15.005], [4.758, 0.817, 13.723], [4.366, 4.008, 20.391], [2.013, 7.441, 16.977], [9.616, 4.013, 20.39], [3.112, 7.506, 21.976], [0.134, 3.731, 16.771], [9.753, 7.795, 16.396], [9.619, 7.505, 20.392], [3.424, 8.748, 14.752], [3.108, 0.506, 21.973], [6.887, 0.508, 20.588], [6.67, 6.531, 16.94], [0.526, 9.255, 20.871], [5.777, 5.757, 20.875], [9.937, 7.325, 18.228], [3.642, 7.245, 18.334], [9.612, 0.512, 20.388], [1.641, 4.008, 20.586], [9.652, 9.259, 22.339], [9.65, 2.26, 22.341], [0.47, 5.695, 18.754], [9.654, 5.757, 22.347], [5.42, 2.204, 18.751], [6.373, 4.456, 16.962], [5.096, 9.763, 14.896], [4.755, 4.018, 18.202], [6.891, 4.008, 20.585], [10.495, 5.245, 14.417], [3.046, 5.256, 18.292], [0.482, 4.275, 11.929], [4.362, 0.507, 20.391], [7.213, 5.757, 22.404], [4.403, 9.258, 22.349], [3.128, 2.753, 17.538], [3.177, 2.512, 15.351], [8.358, 0.508, 21.973], [2.761, 4.527, 15.37], [4.403, 5.755, 22.344], [8.362, 7.506, 21.975], [1.646, 7.506, 20.585], [3.108, 4.005, 21.975], [7.21, 2.259, 22.402], [6.893, 7.506, 20.587], [5.773, 2.258, 20.875], [7.212, 9.256, 22.402], [4.252, 0.562, 18.073], [8.067, 6.781, 18.226], [5.774, 9.256, 20.876], [5.083, 2.931, 15.419], [0.526, 0.362, 16.572], [0.523, 2.258, 20.872], [7.396, 5.899, 15.081], [8.36, 4.008, 21.974], [1.637, 0.506, 20.584], [10.208, 3.415, 14.96], [0.525, 5.758, 20.875], [3.219, 9.333, 18.131], [1.814, 9.395, 16.207], [4.368, 7.513, 20.394], [4.4, 2.257, 22.343], [9.482, 7.108, 14.484], [3.008, 6.573, 15.309], [3.281, 0.519, 16.119], [4.646, 7.003, 16.604], [5.753, 0.339, 16.619], [6.281, 2.809, 12.722], [2.016, 4.474, 13.221], [1.922, 8.416, 12.766], [6.109, 8.817, 13.486], [6.736, 8.607, 16.272]]}, "notes_on_the_results": {"known_limit": "Where our DFT code holds a lanthanide's 4f shell in the core, it uses pslibrary's PAW files with an added f projector. That projector was set by agreement with VASP, so a repeat in VASP isn't wholly independent. "}, "run_times": ["melt and quench of 2 cells with the learned potential PET-MAD, 64 runs (154 atoms): 1,740 to 5,097 s each on 4 vCPUs (AMD EPYC, Intel Xeon).", "r²SCAN relaxation in our DFT code, 128 runs (154 atoms): 79 to 1,364 s each on 16 vCPUs (AMD EPYC, Intel Xeon).", "HSE06 single point in our DFT code, 4 runs (154 atoms): 399 to 471 s each on 16 vCPUs (AMD EPYC)."]}